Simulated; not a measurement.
{"material": "Ge/Zn₀.₆₈₇₅Cd₀.₃₁₂₅S₀.₈₁₂₅Se₀.₁₈₇₅ on Ge(110)", "family": "junctions between semiconductors of different families", "design": {"substrate": "Ge", "face": "110", "first": "Ge", "second": "Zn0.6875Cd0.3125S0.8125Se0.1875"}, "junction": "Ge/Zn₀.₆₈₇₅Cd₀.₃₁₂₅S₀.₈₁₂₅Se₀.₁₈₇₅ on Ge(110)", "substrate": "Ge", "face": "110", "method": "VASP. Each layer is strained to the substrate's lattice and relaxed in r²SCAN+rVV10. Its band edges are HSE06's, plus the shift that spin–orbit coupling gives the valence edge in r²SCAN. A superlattice of the two, relaxed in r²SCAN, lines them up. An alloy's conduction edge is the centre of its lowest unfolded valley. Its valence edge comes from the centre of its cell's three top levels, split again by the standard three-band formula, with its parents' calculated splitting under this strain and the cell's own strength of spin–orbit coupling.", "check_against_measurements": {"summary": "Against 14 measured junctions between families, the barrier for holes missed by 0.38 eV on average and by up to 0.75. Ten have germanium or its tin alloy as one side, six of them from one laboratory, and all ten steps came out too large in size. Only two join a III–V to a II–VI, and both came out about 0.2 eV too small. The other two, with silicon and copper chloride, came out 0.6 eV too small, and silicon-rich layers were left out of these rules after that was seen. Ten were measured on (001), where the offset depends on the interface's make-up, and all were calculated on (110). Barriers for electrons missed by 0.34 on average, their changes were no better than predicting none, and the gaps weren't scored.", "properties": {"barrier for holes": {"bar": "missed, with values 0.38 eV off on average against a bar of 0.34, though its error in a change is 0.17 where predicting no change has 0.49", "least_change_taken_as_resolved": "0.65 eV"}}, "failed": {"barrier for electrons": "an error in a change of 0.34 eV, against a bar of 0.17 and 0.33 for predicting no change"}}, "limits": "The atoms are at rest and the interfaces abrupt. Each layer is taken as coherent and uniform, whether or not it could be grown so. This method's gaps are mostly too small, by up to about 0.3 eV in cubic III–V compounds, 0.5 in cubic II–VI ones and 0.9 in ZnO, so it can close a narrow gap that is really open. Real interfaces between families mix and dope each other, which is left out. Against the centre of the top levels in cells of 256 atoms, in r²SCAN without spin–orbit coupling, an alloy's valence edge was mostly within 0.04 eV, but up to 0.12 too low in alloys of very unlike anions, whose highest, partly localised level lay up to 0.18 above it. The small cell also mixes the valleys, so the conduction edge can lie 0.3 eV above the cell's lowest level, and is then uncertain by about 0.1.", "definition": "A barrier is the step in energy that a carrier meets in passing from the first layer into the second, as the mean of the superlattice's two interfaces. For electrons it is the second layer's conduction edge less the first's, and for holes the first layer's valence edge less the second's.", "barriers_eV": {"HSE06": {"electrons": -0.146, "holes": 1.815}, "HSE06 with spin–orbit coupling": {"electrons": -0.146, "holes": 1.885}}, "alignment_as_calculated": "of type II, with electrons in the second layer and holes in the first, whose edges lie 0.57 eV apart (within the method's error of touching), though its smaller barrier is near enough to zero for the method's error to change the type", "first_layer": {"material": "Ge", "cell": "four atoms", "unstrained_a_by_Vegards_law_A": 5.65, "mean_strain_in_plane_percent": 0.0, "strain_along_growth_axis_percent": -0.0, "mean_tensile_stress_in_plane_GPa": -0.1, "mean_bond_lengths_A": {"Ge–Ge": 2.447}, "band_gap_eV": {"HSE06": 0.812, "HSE06 with spin–orbit coupling": 0.716}, "HSE06_valleys_above_conduction_edge_eV": {"L": [-0.0, -0.0, 0.0, 0.0], "Γ": [0.09], "Δ": [0.24, 0.24, 0.24], "X": [0.44, 0.44, 0.44]}, "r2SCAN_splitting_of_top_two_valence_bands_eV": 0.0, "structure_before_relaxing": {"cell_A": [[3.995, 0.0, 0.0], [0.0, 5.65, 0.0], [0.0, 0.0, 3.995]], "symbols": ["Ge", "Ge", "Ge", "Ge"], "positions_A": [[0.0, 0.0, 0.999], [0.0, 1.412, 2.996], [1.998, 2.825, 2.996], [1.998, 4.238, 0.999]]}, "structure_after_relaxing": {"cell_A": [[3.995, 0.0, 0.0], [0.0, 5.65, 0.0], [0.0, 0.0, 3.995]], "symbols": ["Ge", "Ge", "Ge", "Ge"], "positions_A": [[0.0, 0.0, 0.999], [0.0, 1.412, 2.996], [1.998, 2.825, 2.996], [1.998, 4.238, 0.999]]}}, "second_layer": {"material": "Zn0.6875Cd0.3125S0.8125Se0.1875", "cell": "one special quasirandom structure of 32 atoms", "unstrained_a_by_Vegards_law_A": 5.575, "mean_strain_in_plane_percent": 1.35, "strain_along_growth_axis_percent": -1.3, "mean_tensile_stress_in_plane_GPa": 1.6, "mean_bond_lengths_A": {"Cd–S": 2.528, "Cd–Se": 2.61, "Zn–S": 2.36, "Zn–Se": 2.454}, "band_gap_eV": {"HSE06": 2.48, "HSE06 with spin–orbit coupling": 2.455}, "HSE06_valleys_above_conduction_edge_eV": {"Γ": [0.0], "L": [1.41, 1.41, 1.59, 1.61], "X": [1.67, 1.67, 1.63], "Δ": [1.79, 1.79, 1.78]}, "splitting_of_top_two_valence_bands_from_its_parents_under_this_strain_eV": 0.098, "small_cells_own_highest_level_above_the_valence_edge_eV": 0.06, "structure_before_relaxing": {"cell_A": [[7.99, 0.0, 0.0], [0.0, 11.3, 0.0], [0.0, 0.0, 7.821]], "symbols": ["Zn", "S", "Zn", "S", "Zn", "Se", "Zn", "S", "Cd", "S", "Cd", "S", "Zn", "Se", "Zn", "S", "Cd", "S", "Zn", "S", "Zn", "S", "Zn", "S", "Zn", "S", "Cd", "S", "Zn", "S", "Cd", "Se"], "positions_A": [[0.0, 0.0, 0.978], [0.0, 1.412, 2.933], [1.998, 2.825, 2.933], [1.998, 4.238, 0.978], [0.0, 0.0, 4.888], [0.0, 1.412, 6.844], [1.998, 2.825, 6.844], [1.998, 4.238, 4.888], [0.0, 5.65, 0.978], [0.0, 7.062, 2.933], [1.998, 8.475, 2.933], [1.998, 9.888, 0.978], [0.0, 5.65, 4.888], [0.0, 7.062, 6.844], [1.998, 8.475, 6.844], [1.998, 9.888, 4.888], [3.995, 0.0, 0.978], [3.995, 1.412, 2.933], [5.993, 2.825, 2.933], [5.993, 4.238, 0.978], [3.995, 0.0, 4.888], [3.995, 1.412, 6.844], [5.993, 2.825, 6.844], [5.993, 4.238, 4.888], [3.995, 5.65, 0.978], [3.995, 7.062, 2.933], [5.993, 8.475, 2.933], [5.993, 9.888, 0.978], [3.995, 5.65, 4.888], [3.995, 7.062, 6.844], [5.993, 8.475, 6.844], [5.993, 9.888, 4.888]]}, "structure_after_relaxing": {"cell_A": [[7.99, 0.0, 0.0], [0.0, 11.3, 0.0], [0.0, 0.0, 7.782]], "symbols": ["Zn", "S", "Zn", "S", "Zn", "Se", "Zn", "S", "Cd", "S", "Cd", "S", "Zn", "Se", "Zn", "S", "Cd", "S", "Zn", "S", "Zn", "S", "Zn", "S", "Zn", "S", "Cd", "S", "Zn", "S", "Cd", "Se"], "positions_A": [[0.031, 0.048, 1.016], [0.028, 1.493, 2.907], [2.014, 2.817, 2.946], [2.129, 4.091, 0.983], [0.089, 0.109, 4.822], [0.011, 1.516, 6.824], [2.057, 2.878, 6.777], [2.003, 4.209, 4.846], [0.008, 5.447, 0.983], [0.017, 6.908, 3.019], [2.017, 8.449, 2.96], [1.911, 9.912, 0.891], [0.018, 5.48, 4.832], [0.117, 7.035, 6.7], [2.055, 8.53, 6.778], [2.031, 10.04, 4.949], [3.981, 0.089, 0.969], [3.981, 1.553, 3.025], [5.983, 2.813, 2.955], [5.851, 4.112, 0.977], [3.912, 0.156, 4.875], [3.986, 1.572, 6.707], [5.932, 2.871, 6.77], [5.986, 4.24, 4.858], [3.964, 5.538, 0.954], [3.978, 6.831, 2.91], [5.975, 8.376, 2.914], [6.103, 10.017, 1.003], [3.97, 5.548, 4.879], [3.861, 6.944, 6.813], [5.914, 8.441, 6.823], [5.971, 10.139, 4.842]]}}, "superlattice_before_relaxing": {"cell_A": [[7.99, 0.0, 0.0], [0.0, 11.3, 0.0], [0.0, 0.0, 31.544]], "symbols": ["Ge", "Ge", "Ge", "Ge", "Ge", "Ge", "Ge", "Ge", "Ge", "Ge", "Ge", "Ge", "Ge", "Ge", "Ge", "Ge", "Ge", "Ge", "Ge", "Ge", "Ge", "Ge", "Ge", "Ge", "Ge", "Ge", "Ge", "Ge", "Ge", "Ge", "Ge", "Ge", "Ge", "Ge", "Ge", "Ge", "Ge", "Ge", "Ge", "Ge", "Ge", "Ge", "Ge", "Ge", "Ge", "Ge", "Ge", "Ge", "Ge", "Ge", "Ge", "Ge", "Ge", "Ge", "Ge", "Ge", "Ge", "Ge", "Ge", "Ge", "Ge", "Ge", "Ge", "Ge", "Zn", "S", "Zn", "S", "Zn", "Se", "Zn", "S", "Cd", "S", "Cd", "S", "Zn", "Se", "Zn", "S", "Cd", "S", "Zn", "S", "Zn", "S", "Zn", "S", "Zn", "S", "Cd", "S", "Zn", "S", "Cd", "Se", "Zn", "S", "Zn", "S", "Zn", "Se", "Zn", "S", "Cd", "S", "Cd", "S", "Zn", "Se", "Zn", "S", "Cd", "S", "Zn", "S", "Zn", "S", "Zn", "S", "Zn", "S", "Cd", "S", "Zn", "S", "Cd", "Se"], "positions_A": [[7.99, 0.0, 0.999], [7.99, 1.412, 2.996], [1.998, 2.825, 2.996], [1.998, 4.238, 0.999], [7.99, 0.0, 4.994], [7.99, 1.412, 6.992], [1.998, 2.825, 6.992], [1.998, 4.238, 4.994], [7.99, 0.0, 8.989], [7.99, 1.412, 10.987], [1.998, 2.825, 10.987], [1.998, 4.238, 8.989], [7.99, 0.0, 12.984], [7.99, 1.412, 14.982], [1.998, 2.825, 14.982], [1.998, 4.238, 12.984], [7.99, 5.65, 0.999], [7.99, 7.062, 2.996], [1.998, 8.475, 2.996], [1.998, 9.888, 0.999], [7.99, 5.65, 4.994], [7.99, 7.062, 6.992], [1.998, 8.475, 6.992], [1.998, 9.888, 4.994], [7.99, 5.65, 8.989], [7.99, 7.062, 10.987], [1.998, 8.475, 10.987], [1.998, 9.888, 8.989], [7.99, 5.65, 12.984], [7.99, 7.062, 14.982], [1.998, 8.475, 14.982], [1.998, 9.888, 12.984], [3.995, 0.0, 0.999], [3.995, 1.412, 2.996], [5.993, 2.825, 2.996], [5.993, 4.238, 0.999], [3.995, 0.0, 4.994], [3.995, 1.412, 6.992], [5.993, 2.825, 6.992], [5.993, 4.238, 4.994], [3.995, 0.0, 8.989], [3.995, 1.412, 10.987], [5.993, 2.825, 10.987], [5.993, 4.238, 8.989], [3.995, 0.0, 12.984], [3.995, 1.412, 14.982], [5.993, 2.825, 14.982], [5.993, 4.238, 12.984], [3.995, 5.65, 0.999], [3.995, 7.062, 2.996], [5.993, 8.475, 2.996], [5.993, 9.888, 0.999], [3.995, 5.65, 4.994], [3.995, 7.062, 6.992], [5.993, 8.475, 6.992], [5.993, 9.888, 4.994], [3.995, 5.65, 8.989], [3.995, 7.062, 10.987], [5.993, 8.475, 10.987], [5.993, 9.888, 8.989], [3.995, 5.65, 12.984], [3.995, 7.062, 14.982], [5.993, 8.475, 14.982], [5.993, 9.888, 12.984], [0.031, 0.048, 16.997], [0.028, 1.493, 18.888], [2.014, 2.817, 18.926], [2.129, 4.091, 16.964], [0.089, 0.109, 20.802], [0.011, 1.516, 22.804], [2.057, 2.878, 22.757], [2.003, 4.209, 20.827], [0.008, 5.447, 16.964], [0.017, 6.908, 18.999], [2.017, 8.449, 18.941], [1.911, 9.912, 16.872], [0.018, 5.48, 20.813], [0.117, 7.035, 22.681], [2.055, 8.53, 22.759], [2.031, 10.04, 20.929], [3.981, 0.089, 16.949], [3.981, 1.553, 19.006], [5.983, 2.813, 18.936], [5.851, 4.112, 16.957], [3.912, 0.156, 20.856], [3.986, 1.572, 22.687], [5.932, 2.871, 22.75], [5.986, 4.24, 20.838], [3.964, 5.538, 16.934], [3.978, 6.831, 18.891], [5.975, 8.376, 18.895], [6.103, 10.017, 16.984], [3.97, 5.548, 20.859], [3.861, 6.944, 22.793], [5.914, 8.441, 22.804], [5.971, 10.139, 20.822], [0.031, 0.048, 24.779], [0.028, 1.493, 26.669], [2.014, 2.817, 26.708], [2.129, 4.091, 24.745], [0.089, 0.109, 28.584], [0.011, 1.516, 30.586], [2.057, 2.878, 30.539], [2.003, 4.209, 28.609], [0.008, 5.447, 24.746], [0.017, 6.908, 26.781], [2.017, 8.449, 26.722], [1.911, 9.912, 24.654], [0.018, 5.48, 28.594], [0.117, 7.035, 30.463], [2.055, 8.53, 30.54], [2.031, 10.04, 28.711], [3.981, 0.089, 24.731], [3.981, 1.553, 26.787], [5.983, 2.813, 26.718], [5.851, 4.112, 24.739], [3.912, 0.156, 28.637], [3.986, 1.572, 30.469], [5.932, 2.871, 30.532], [5.986, 4.24, 28.62], [3.964, 5.538, 24.716], [3.978, 6.831, 26.672], [5.975, 8.376, 26.676], [6.103, 10.017, 24.765], [3.97, 5.548, 28.641], [3.861, 6.944, 30.575], [5.914, 8.441, 30.586], [5.971, 10.139, 28.604]]}, "superlattice_after_relaxing": {"cell_A": [[7.99, 0.0, 0.0], [0.0, 11.3, 0.0], [0.0, 0.0, 31.544]], "symbols": ["Ge", "Ge", "Ge", "Ge", "Ge", "Ge", "Ge", "Ge", "Ge", "Ge", "Ge", "Ge", "Ge", "Ge", "Ge", "Ge", "Ge", "Ge", "Ge", "Ge", "Ge", "Ge", "Ge", "Ge", "Ge", "Ge", "Ge", "Ge", "Ge", "Ge", "Ge", "Ge", "Ge", "Ge", "Ge", "Ge", "Ge", "Ge", "Ge", "Ge", "Ge", "Ge", "Ge", "Ge", "Ge", "Ge", "Ge", "Ge", "Ge", "Ge", "Ge", "Ge", "Ge", "Ge", "Ge", "Ge", "Ge", "Ge", "Ge", "Ge", "Ge", "Ge", "Ge", "Ge", "Zn", "S", "Zn", "S", "Zn", "Se", "Zn", "S", "Cd", "S", "Cd", "S", "Zn", "Se", "Zn", "S", "Cd", "S", "Zn", "S", "Zn", "S", "Zn", "S", "Zn", "S", "Cd", "S", "Zn", "S", "Cd", "Se", "Zn", "S", "Zn", "S", "Zn", "Se", "Zn", "S", "Cd", "S", "Cd", "S", "Zn", "Se", "Zn", "S", "Cd", "S", "Zn", "S", "Zn", "S", "Zn", "S", "Zn", "S", "Cd", "S", "Zn", "S", "Cd", "Se"], "positions_A": [[8.02, 0.073, 1.085], [7.999, 1.632, 2.984], [2.002, 3.046, 3.036], [2.011, 4.293, 0.954], [7.988, 0.205, 4.983], [7.993, 1.623, 6.98], [2.0, 3.036, 7.008], [1.995, 4.457, 5.019], [7.993, 0.212, 8.98], [7.993, 1.617, 10.984], [2.0, 3.034, 11.016], [1.999, 4.442, 9.009], [7.991, 0.216, 12.988], [7.991, 1.492, 15.07], [1.994, 2.901, 14.899], [1.996, 4.477, 13.009], [8.005, 5.683, 1.099], [7.99, 7.284, 2.964], [2.0, 8.7, 2.998], [2.023, 9.957, 0.908], [7.988, 5.866, 4.965], [7.99, 7.272, 6.964], [1.999, 8.681, 7.001], [1.996, 10.09, 5.004], [7.993, 5.852, 8.947], [7.992, 7.273, 10.922], [2.0, 8.679, 10.994], [2.002, 10.099, 8.997], [7.995, 5.888, 12.915], [7.988, 7.194, 14.951], [2.01, 8.564, 14.919], [2.004, 10.103, 12.995], [3.974, 0.132, 1.078], [3.99, 1.645, 2.999], [5.992, 3.047, 2.985], [5.977, 4.326, 0.901], [4.0, 0.193, 4.97], [3.996, 1.624, 6.954], [5.994, 3.034, 6.998], [5.999, 4.44, 4.995], [3.996, 0.215, 8.945], [3.996, 1.625, 10.932], [5.994, 3.034, 11.016], [5.995, 4.442, 9.003], [3.996, 0.212, 12.904], [3.997, 1.536, 14.923], [5.999, 2.905, 14.911], [6.0, 4.48, 13.014], [3.976, 5.734, 1.042], [3.998, 7.292, 2.957], [5.993, 8.706, 3.04], [5.978, 10.046, 1.021], [4.001, 5.855, 4.959], [3.998, 7.266, 6.972], [5.994, 8.68, 7.026], [5.997, 10.085, 5.041], [3.996, 5.854, 8.978], [3.997, 7.266, 10.978], [5.994, 8.679, 10.992], [5.991, 10.103, 9.007], [3.996, 5.892, 13.005], [4.002, 7.128, 15.124], [5.984, 8.57, 14.89], [5.988, 10.106, 12.98], [0.001, -0.029, 16.934], [0.013, 1.294, 18.926], [1.996, 2.613, 18.922], [2.103, 4.003, 16.981], [0.086, -0.1, 20.819], [0.005, 1.303, 22.814], [2.055, 2.658, 22.756], [2.003, 3.996, 20.833], [-0.006, 5.487, 16.836], [0.017, 6.691, 19.059], [2.005, 8.221, 18.972], [1.883, 9.776, 16.936], [0.017, 5.26, 20.856], [0.116, 6.827, 22.717], [2.053, 8.324, 22.76], [2.029, 9.839, 20.936], [3.998, -0.035, 16.913], [3.97, 1.358, 19.042], [5.979, 2.596, 18.97], [5.88, 3.988, 17.011], [3.909, -0.046, 20.879], [3.985, 1.349, 22.725], [5.926, 2.654, 22.755], [5.979, 4.033, 20.858], [3.99, 5.479, 16.928], [3.972, 6.631, 18.978], [5.981, 8.141, 18.846], [6.112, 9.774, 16.886], [3.966, 5.339, 20.91], [3.862, 6.749, 22.819], [5.916, 8.247, 22.748], [5.967, 9.935, 20.751], [0.027, -0.166, 24.78], [0.025, 1.292, 26.655], [2.012, 2.604, 26.679], [2.123, 3.89, 24.734], [0.085, -0.101, 28.553], [0.01, 1.389, 30.531], [2.072, 2.815, 30.609], [2.01, 3.99, 28.567], [0.004, 5.258, 24.796], [0.018, 6.709, 26.851], [2.016, 8.244, 26.7], [1.912, 9.712, 24.645], [0.018, 5.243, 28.64], [0.113, 6.874, 30.494], [2.074, 8.443, 30.571], [2.025, 9.863, 28.659], [3.988, -0.125, 24.781], [3.978, 1.348, 26.839], [5.979, 2.598, 26.69], [5.851, 3.911, 24.731], [3.916, -0.044, 28.699], [3.985, 1.369, 30.598], [5.917, 2.802, 30.582], [5.979, 4.022, 28.563], [3.963, 5.331, 24.724], [3.978, 6.636, 26.664], [5.978, 8.175, 26.655], [6.104, 9.8, 24.729], [3.972, 5.314, 28.597], [3.873, 6.825, 30.462], [5.915, 8.372, 30.661], [5.974, 9.954, 28.559]]}, "run_times": ["r²SCAN+rVV10 relaxation of a strained layer in VASP, 2 runs (4 to 32 atoms): 65 to 1,684 s each on 16 vCPUs (AMD EPYC, Intel Xeon).", "r²SCAN and HSE06 levels of a strained layer in VASP, 2 runs (4 to 32 atoms): 246 to 1,454 s each on 16 vCPUs (AMD EPYC, Intel Xeon).", "r²SCAN levels of a strained layer, without and with spin–orbit coupling, in VASP, 2 runs (4 to 32 atoms): 62 to 541 s each on 16 vCPUs (AMD EPYC, Intel Xeon).", "r²SCAN relaxation of the superlattice in VASP (128 atoms): 5,271 s on 60 vCPUs (AMD EPYC)."]}